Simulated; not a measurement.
{"formula": "MgZnSn2As4", "space_group": "I-4", "property": "band gap", "method": {"name": "HSE06, without phonons or spin–orbit coupling, but for the values that name the coupling", "program": "dft"}, "notes": ["The change that spin–orbit coupling makes to the gap is from HSE06 made self-consistent with it.", "In our tests on 16 gaps under 4 eV, HSE06 with the coupling was 0.2 eV narrower than measured on average, and it can be 1 eV narrower in an ionic crystal."], "structure": {"cell": {"a": 5.942, "c": 11.85}, "sites": [["Mg", "2a", 0, 0, 0], ["Zn", "2c", 0, 0.5, 0.25], ["Sn", "2b", 0, 0, 0.5], ["Sn", "2d", 0, 0.5, 0.75], ["As", "8g", 0.2375, 0.2592, 0.1288]], "relaxed_in": "r²SCAN+rVV10", "starting_structure": "a calculated one from the Open Quantum Materials Database"}, "values": {"band_gap_eV": 0.98, "gap_type": "direct", "valence_top_at": "Γ", "conduction_bottom_at": "Γ", "least_direct_gap_eV": 0.98, "band_gap_with_spin_orbit_eV": 0.87, "least_direct_gap_with_spin_orbit_eV": 0.87}, "ground_state": {"method": "r²SCAN+rVV10", "program": "dft", "energy_above_hull_meV_per_atom": 8, "band_gap_eV": 0.63, "band_gap_with_spin_orbit_eV": 0.55, "magnetic_order": "none"}, "notes_on_the_results": {"on_the_method": {"known_error": "In our tests on 27 semiconductors to which it gave under 1 eV, HSE06 missed the measured gap by 0.2 eV on average."}}, "run_times": {"this_property": ["HSE06 single point with band energies (8 atoms, 75 k-points, bands at 1 k-point): 34 s on 16 vCPUs (AMD EPYC).", "HSE06 single point (8 atoms, 16 k-points): 9 s on 16 vCPUs (AMD EPYC).", "HSE06+SOC single point (8 atoms, 16 k-points): 48 s on 16 vCPUs (AMD EPYC).", "Together these used 24 vCPU-minutes."]}}